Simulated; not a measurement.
{"formula": "SrSnOTe", "space_group": "Pnma", "property": "large polarons", "method": {"name": "r²SCAN+rVV10, by Fröhlich's model and Feynman's solution of it, from the band masses, the Born charges and the vibrations at Γ, with the response to a field in r²SCAN", "program": "dft", "known_error": "In our tests on six simple semiconductors and halides, the electrons' coupling lay within 20% of the value that follows from measurements in five (listed by Devreese, arXiv:cond-mat/0004497) and was half of it in CuCl (whose measured phonon we took from memory), and holes, edges of d or f bands and compounds of Pb, Bi or Po weren't tested."}, "notes": ["Spin–orbit coupling is left out. Where an edge is made of the levels of Sn or Te, other than s levels, it can change that carrier's mass severalfold, and the other values change with the mass.", "Masses are in electron masses, at the polar phonons' energy from each band edge, and α is the Fröhlich coupling. The model leaves out short-range forces, which can trap a carrier whatever its α.", "Here k is in the reciprocal vectors of the cell that is given.", "The remaining notes are on the crystal's structure and ground state.", "The gap in r²SCAN+rVV10 is typically 20 to 30% too narrow, by our tests."], "caution": "Some of these results are doubtful; see the notes after them.", "structure": {"cell": {"a": 8.511, "b": 4.299, "c": 11.291}, "sites": [["Sr", "4c", 0.1631, 0.25, 0.0574], ["Sn", "4c", 0.0646, 0.25, 0.7301], ["O", "4c", 0.4727, 0.25, 0.6046], ["Te", "4c", 0.1603, 0.25, 0.3573]], "relaxed_in": "r²SCAN+rVV10", "starting_structure": "a calculated one from the Open Quantum Materials Database"}, "values": {"electron_frohlich_coupling": 1.9, "electron_polaron_binding_meV": 46, "electron_polaron_mass_m_e": null, "hole_frohlich_coupling": 1.83, "hole_polaron_binding_meV": 42, "hole_polaron_mass_m_e": 0.95, "mean_longitudinal_polar_phonon_meV": 23}, "ground_state": {"method": "r²SCAN+rVV10", "program": "dft", "energy_above_hull_meV_per_atom": 57, "magnetic_order": "none"}, "notes_on_the_results": {"notes": ["ε∞ is 8.95 and ε₀ is 26.7, and 1/ε∞ − 1/ε₀, as a mean over directions, is 0.0735. The longitudinal polar modes that screen most lie between 9 and 65 meV. One mean stands for them only roughly.", "Electrons, at a point near k = (0, 0.45, 0.01): the conductivity mass is 0.62, and α uses ⟨√m⟩² = 0.96. Summed over the polar modes, α is 1.90, and with a mean phonon of 23 meV the length √(ħ/2mω) is 13.0 Å. The polaron is bound by 45.5 meV, and its mass is 1.0. With the band's anisotropy, the coupling adds to the polaron's mass, to first order, as α = 2.50 would in a round band. By direction and band, the masses run from about 0.31 to 5.9 or more, so one mass stands for them only roughly. The conductivity mass and the polaron's mass are unsure, since they depend on how the band is interpolated and averaged between the calculated directions. So the polaron's mass counts as no value.", "Holes, at Γ: the conductivity mass is 0.61, and α uses ⟨√m⟩² = 0.87. Summed over the polar modes, α is 1.83, and with a mean phonon of 22 meV the length √(ħ/2mω) is 14.0 Å. The polaron is bound by 42.2 meV, and its mass is 0.95. With the band's anisotropy, the coupling adds to the polaron's mass, to first order, as α = 2.36 would in a round band. By direction and band, the masses run from about 0.26 to 2.3 or more, so one mass stands for them only roughly.", "Each band within 0.12 eV of an edge is calculated out to 0.4 Å⁻¹ from it, and interpolated smoothly between the calculated directions. The conductivity mass is from the carriers' mean squared speed in those bands, by Boltzmann's weights. Their kT is set to two fifths of the phonons' energy, so that a parabolic band's current would be carried at that energy.", "For the coupling and the range of masses, a band is taken as a parabola in each direction, which understates α and the polaron's mass where it flattens further out. Where it doesn't reach the phonons' energy, the parabola is fitted where it comes nearest to that, and is rough. In the coupling, a split-off band counts by its Boltzmann factor at 300 K, or is left out if it's over 0.04 eV away and flat in some direction. A polaron's mass is the conductivity mass times the factor that Feynman's whole solution gives for the ellipsoid that best fits its band.", "With so narrow a calculated gap, ε∞ and a light band's mass can be far off, and the polarons' values with them.", "The remaining notes are on the crystal's structure and ground state.", "The crystal's relaxation moved far from the starting structure."]}, "run_times": {"this_property": ["r²SCAN+rVV10 finite-difference Γ-point phonons with their ground state (16 atoms, 60 k-points): 1.7 min on 16 vCPUs (Intel Xeon).", "r²SCAN DFPT permittivity and Born charges with their ground state (16 atoms, 60 k-points, 240-point k-mesh for the density and further k-points of its own for the field's response): 2.4 min on 16 vCPUs (AMD EPYC).", "r²SCAN+rVV10 single point with band energies, 2 runs (16 atoms, 30 k-points): 13 s (bands at 56 k-points) and 35 s (bands at 204 k-points) on 16 vCPUs (Intel Xeon).", "r²SCAN+rVV10 single point with band energies (16 atoms, 30 k-points, bands at 1 k-point): 12 s on 4 vCPUs (AMD EPYC).", "r²SCAN+rVV10 single point with band energies (16 atoms, 30 k-points, bands at 204 k-points): 79 s on 4 vCPUs (Intel Xeon).", "Together these used 85 vCPU-minutes."]}}